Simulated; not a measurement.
{"formula": "U2PtSi3", "space_group": "Pmm2", "property": "relaxed structure and formation energy", "method": {"name": "r²SCAN", "program": "dft", "known_error": "On compounds of Pa to Cm in our tests, with or without rVV10, it missed over 50 measured formation enthalpies by 0.07 to 0.08 eV per atom and 147 volumes by 2.2% on average. Its competing phases and elements may have used any of our builds. Put on one zero, their energies agreed within 0.13 meV per atom in nine of ten, but about one magnetic run in fifty ended in another state."}, "notes": ["A learned potential took the relaxation's first steps, and DFT finished it. No distortion of lower symmetry was looked for, except any that an order of spins or orbitals brings, so the crystal may be unstable against one.", "The values with spin–orbit coupling rest on a further run, with no atom moved and the spins started along c. All the others leave it out. With Pa to Cm we haven't tested the coupling's effect on the formation energy against measurement, and it can differ much between functionals and between programs.", "The hull is built from a list of measured and predicted phases of these elements, in the same method. Most of those were relaxed by a learned potential and then loosely by DFT, which in a few left the potential's cell as it was.", "In our tests the cohesive energies of 22 transition metals missed by 0.4 eV per atom on average, and a compound carries its elements' errors in proportion.", "In our tests the cohesive energies of Th to Cm missed by up to 1 eV per atom.", "The states at the Fermi level are averaged over about 0.1 eV.", "A label such as U1 counts that element's sites, in the structure's order.", "The formation energy is relative to α-U, fcc Pt and diamond Si.", "The relaxed crystal is itself among the listed phases, one from the Materials Project.", "A partly filled 5f shell has several states in r²SCAN, and a calculation can end in one that is up to 0.1 eV per atom above the lowest, with another gap and another ranking of the magnetic orders. In our tests, r²SCAN's volumes for metals with moments on uranium ran from 4% too small to 7% too large.", "The moments on uranium are the spins alone, without the orbital moment, which opposes the spin and is usually as large or larger. The real moments on uranium, and their order, may be quite different, and in many such metals they vanish.", "Uranium has no stable isotope, so this crystal is radioactive.", "DFT can miss strong correlation in the 5f bands of uranium, so the real states at the Fermi level may be quite different.", "r²SCAN can give a metal moments that are too large, or that the real one lacks, and can choose the wrong order."], "caution": "Some of these results are doubtful; see the notes after them.", "structure": {"cell": {"a": 4.052, "b": 4.086, "c": 7.115}, "sites": [["U", "1a", 0, 0, 0], ["U", "1b", 0, 0.5, 0.4829], ["Pt", "1c", 0.5, 0, 0.657], ["Si", "1c", 0.5, 0, 0.3223], ["Si", "1d", 0.5, 0.5, 0.1527], ["Si", "1d", 0.5, 0.5, 0.8269]], "relaxed_in": "r²SCAN", "before_relaxation": {"source": "a calculated one from the Materials Project", "space_group": "Pmm2", "cell": {"a": 4.005, "b": 4.153, "c": 7.056}, "sites": [["U", "1a", 0, 0, 0], ["U", "1b", 0, 0.5, 0.4836], ["Pt", "1c", 0.5, 0, 0.6608], ["Si", "1c", 0.5, 0, 0.3223], ["Si", "1d", 0.5, 0.5, 0.1584], ["Si", "1d", 0.5, 0.5, 0.8281]]}}, "values": {"formation_energy_eV_per_atom": -0.708, "energy_above_hull_meV_per_atom": 21, "cohesive_energy_eV_per_atom": 5.81, "band_gap_eV": 0.0, "states_at_fermi_level_per_eV_per_atom": 0.62, "unenhanced_sommerfeld_coefficient_mJ_per_K2_per_mol_of_atoms": 1.46, "density_g_per_cm3": 10.65, "volume_Å3_per_atom": 19.63, "magnetic_order": "antiferromagnetic", "kind_of_order_is_decided_in_this_method": true, "net_moment_μB_per_formula_unit": 0.0, "formation_energy_with_spin_orbit_eV_per_atom": -0.717, "band_gap_with_spin_orbit_eV": 0.0, "states_at_fermi_level_with_spin_orbit_per_eV_per_atom": 0.79, "dimensions_of_bonding": 3, "is_polar": true, "nearest_neighbours_Å": {"Si–Si": 2.32, "Pt–Si": 2.37, "U–Si": 3.06}, "neighbours": {"U1": "10 Si (2 at 3.06, 4 at 3.08 and 4 at 3.13 Å) and 2 Pt at 3.17 Å", "U2": "8 Si (6 at 3.10 and 2 at 3.18 Å) and 4 Pt at 3.13 Å", "Pt": "3 Si (2 at 2.37 and 1 at 2.38 Å) and 6 U (4 at 3.13 and 2 at 3.17 Å)", "Si1": "2 Si at 2.37 Å, 1 Pt at 2.38 Å and 6 U (2 at 3.06 and 4 at 3.10 Å)", "Si2": "3 Si (1 at 2.32 and 2 at 2.37 Å) and 6 U (4 at 3.08 and 2 at 3.10 Å)", "Si3": "1 Si at 2.32 Å, 2 Pt at 2.37 Å and 6 U (4 at 3.13 and 2 at 3.18 Å)"}, "shortest_distances_of_other_pairs_Å": {"U–U": 4.0}, "lowest_mixture_of_other_formulas": [{"formula": "U3Si5", "space_group": "P-62m", "share_of_atoms": 0.444, "formation_energy_eV_per_atom": -0.441, "structure_is_from": "our own calculations"}, {"formula": "UPtSi", "space_group": "Imm2", "share_of_atoms": 0.333, "formation_energy_eV_per_atom": -0.934, "structure_is_by_analogy": true}, {"formula": "UPtSi2", "space_group": "Cmcm", "share_of_atoms": 0.222, "formation_energy_eV_per_atom": -0.816, "structure_is_from": "Alexandria"}], "energy_above_that_mixture_meV_per_atom": -20}, "notes_on_the_results": {"notes": ["The crystal lies 21 meV per atom above another structure of this formula, one built by analogy with a form of Th₂PtSi₃, in space group Imm2. That structure has a formation energy of −0.729 eV per atom and 19.7 Å³ per atom, and is listed with 6 atoms in its primitive cell. On its own mesh of k-points, that structure's gap is zero in r²SCAN.", "Against the structure on which the magnetic orders were first compared, the lowest one's relaxation strains the crystal by up to 2.1%.", "Spin–orbit coupling's change in the states at the Fermi level is so large that it may come from a sharp peak in the density of states, and is then unreliable."]}, "run_times": {"relaxation_and_ground_state": ["r²SCAN single point, 8 runs (6 atoms, spin-polarised): from 59 s (90 k-points) to 5.3 min (720 k-points) on 4 vCPUs (Intel Xeon), summing to 21 min.", "r²SCAN single point, 11 runs (spin-polarised): from 39 s (12 atoms, 192 k-points, light settings) to 2.2 min (12 atoms, 200 k-points, light settings) on 16 vCPUs, summing to 12 min.", "r²SCAN relaxation, 8 runs (spin-polarised): from 52 s (6 atoms, 336 k-points, 7 steps) to 11 min (6 atoms, 720 k-points, 6 steps) on 16 vCPUs, summing to 27 min.", "r²SCAN single point (6 atoms, 392 k-points, light settings): 20 s on 4 vCPUs (Intel Xeon).", "r²SCAN single point, 3 runs (spin-polarised, light settings): from 16 s (12 atoms, 192 k-points) to 50 s (24 atoms, 96 k-points) on 16 vCPUs, summing to 99 s.", "r²SCAN single point with band energies (12 atoms, 420 k-points, bands at 184 k-points, spin-polarised): 64 s on 16 vCPUs (AMD EPYC).", "r²SCAN single point with density of states (12 atoms, 72 k-points, 576-point k-mesh for the density of states, spin-polarised): 36 s on 16 vCPUs (Intel Xeon).", "r²SCAN+SOC single point with density of states (12 atoms, 72 k-points, 576-point k-mesh for the density of states): 29 s on 16 vCPUs (AMD EPYC).", "Together these used 13 vCPU-hours."]}}